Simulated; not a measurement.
{"formula": "NiPt", "space_group": "I4/mmm", "property": "magnetic ground state among collinear orders", "method": {"name": "r²SCAN", "program": "dft", "known_error": "On metals of V to Ni other than oxides and halides in our tests, it told rightly whether a magnet has a net moment or is an antiferromagnet in 82 of 96, made strong magnets' net moments 14% too large on average, and gave moments to 13 of 22 that have no magnetic order. Its competing phases and elements may have used one too. Put on one zero, their energies agreed within 0.13 meV per atom in nine of ten, but about one magnetic run in fifty ended in another state."}, "notes": ["The moments are spins alone, and a site's is that within a sphere whose radius is about 0.4 of its atom's shortest bond.", "A label such as Ni1 counts that element's sites, in the structure's order.", "The values with spin–orbit coupling rest on a further run, with no atom moved and the spins started along c. All the others leave it out.", "Moments that are too large can reverse the polarisation's sign, as they do in iron.", "In our tests r²SCAN made most magnetic metals' net moments too large, a few by over half. A weak moment can be several times too large, and even a large one may not be real."], "caution": "Some of these results are doubtful; see the notes after them.", "values": {"magnetic_order": "ferromagnetic", "kind_of_order_is_decided_in_this_method": true, "net_moment_μB_per_formula_unit": 1.19, "magnetisation_T": 0.53, "site_moments_μB": {"Ni1": 0.95, "Ni2": 0.95, "Pt1": 0.27, "Pt2": 0.38}, "spin_polarisation_at_fermi_level_percent": -62, "with_spin_orbit": {"sizes_of_spin_moments_μB": {"Ni": 0.92, "Pt": {"from": 0.24, "to": 0.35}}, "net_spin_moment_μB_per_formula_unit": 1.14}, "without_it_on_the_same_k_points": {"sizes_of_spin_moments_μB": {"Ni": 0.95, "Pt": {"from": 0.27, "to": 0.38}}, "net_spin_moment_μB_per_formula_unit": 1.19}, "list_of_orders": [{"order": "parallel spins", "energy_meV_per_magnetic_atom": 0}, {"order": "spins opposed in none of the Ni1–Pt2 pairs at 2.53 Å, none of the Ni1–Ni2 pairs at 2.55 Å and all of the Ni2–Ni2 pairs at 3.95 Å", "energy_meV_per_magnetic_atom": 29}, {"order": "spins opposed in 1/4 of the Ni1–Ni2 pairs at 2.55 Å and none of the Ni2–Ni2 pairs at 3.95 Å (0.1 μB on Pt)", "energy_meV_per_magnetic_atom": 81}]}, "measured": ["Measured on Ni0.5Pt0.5 (alloy, Fm-3m): saturation moment per atom 0.22 μB (average moment per atom).", "Measured on NiPt (disordered, Fm-3m): saturation moment per atom 0.25 μB (disordered, vibrating sample magnetometer)."], "structure": {"cell": {"a": 3.774, "c": 14.761}, "sites": [["Ni", "4d", 0, 0.5, 0.25], ["Ni", "4e", 0, 0, 0.1337], ["Pt", "4c", 0, 0.5, 0], ["Pt", "4e", 0, 0, 0.3639]], "relaxed_in": "r²SCAN", "starting_structure": "a calculated one from the Alexandria database"}, "ground_state": {"method": "r²SCAN", "program": "dft", "energy_above_hull_meV_per_atom": 51}, "notes_on_the_results": {"notes": ["By their coarse meshes of k-points, the list's energies can be several meV off.", "The polarisation is averaged over about 0.1 eV, and is negative since it favours the minority spin.", "The crystal lies 51 meV per atom above another structure of this formula, one from the Materials Project in space group P4/mmm.", "This is the lowest state found from 30 collinear starts. The list's distances and energies, per Ni, are from rougher runs with fewer k-points, on the structure relaxed from parallel spins. With the two compared states relaxed and with the full k-points, the best other state lies 24 meV per Ni higher. The list leaves out further states, from +81 up."]}}